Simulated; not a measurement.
{"formula": "Cu2SiSeS2", "space_group": "Imm2", "property": "surface energy and band edges", "of": {"face": "(1 2 1)", "terminations": ["S, with Si at 0.33 Å beneath it as cut", "Cu, with S at 0.16 Å beneath it as cut"]}, "method": {"name": "r²SCAN on a slab", "program": "dft"}, "notes": ["The cut breaks 7.2 Cu–S (2.27 to 2.28 Å), 2.4 Cu–Se (2.47 Å) and 2.4 Si–Se (2.38 Å) bonds per nm², for the two new faces together.", "The slab's two sides differ, so its energy and stress are their means, and any pair of numbers is in the order of the terminations.", "The slab is bare and stoichiometric. A learned potential (PET-OMat) chose its cut.", "The remaining notes are on the crystal's structure and ground state.", "r²SCAN puts Cu's and Ag's filled d levels too high, so such a compound's gap is typically 0.6 to 1.1 eV too narrow, and can close."], "caution": "Some of these results are doubtful; see the notes after them.", "values": {"mean_surface_energy_J_per_m2": null, "ionisation_energy_eV": null, "electron_affinity_eV": null}, "structure": {"cell": {"a": 3.745, "b": 11.056, "c": 5.371}, "sites": [["Cu", "4d", 0, 0.3252, 0], ["Si", "2a", 0, 0, 0.0602], ["Se", "2b", 0, 0.5, 0.2856], ["S", "4d", 0, 0.1631, 0.2632]], "relaxed_in": "r²SCAN", "starting_structure": "a calculated one, made by putting other elements into a structure from the Materials Project or the Crystallography Open Database and relaxing it with the learned potential PET-OMat", "slab": {"atoms": 42, "thickness_A": 18.8, "surface_cell": {"a": 6.42, "b": 6.55, "gamma": 79.9}}}, "ground_state": {"method": "r²SCAN", "program": "dft", "energy_above_hull_meV_per_atom": 5, "magnetic_order": "none"}, "notes_on_the_results": {"notes": ["As cut, the slab has an electric field inside, from a polar cut or from charge that passes between its sides, and it wasn't relaxed. Another termination of this face needn't have one. Such a field tilts a slab's levels, and makes its energy depend on its thickness. So its figures are unreliable, and none is given as a value."], "on_the_method": {"known_error": "None applies, since it gives no value."}}, "run_times": {"this_property": ["The learned potential PET-OMat, first guess at the structure, which DFT may not use (6 atoms): 8 s on 4 vCPUs (AMD EPYC).", "The learned potential PET-OMat, screening and relaxations of candidate slabs, 4 runs (at most 128 atoms): from 26 s (1 face) to 2.8 min (14 faces) on 16 vCPUs, summing to 5.1 min.", "r²SCAN relaxation in a fixed cell, 4 runs (cell with vacuum): from 18 s (18 atoms, 30 k-points, 4 steps) to 71 s (54 atoms, 10 k-points, 6 steps) on 16 vCPUs (AMD EPYC), summing to 2.8 min.", "r²SCAN single point, 8 runs: from 26 s (36 atoms, 18 k-points, cell with vacuum) to 3.6 min (60 atoms, 72 k-points, cell with vacuum) on 16 vCPUs (AMD EPYC), summing to 12 min.", "r²SCAN single point, 8 runs: from 11 s (6 atoms, 324 k-points) to 73 s (24 atoms, 48 k-points, cell with vacuum) on 4 vCPUs (AMD EPYC), summing to 4.2 min.", "r²SCAN single point with band energies, 2 runs (cell with vacuum): 44 s (24 atoms, 48 k-points, bands at 33 k-points) and 94 s (54 atoms, 18 k-points, bands at 18 k-points) on 16 vCPUs (AMD EPYC).", "r²SCAN single point with band energies, 2 runs (6 atoms, bands at 1 k-point): 8 s (135 k-points) and 11 s (243 k-points) on 4 vCPUs (AMD EPYC).", "HSE06 single point with band energies (6 atoms, 135 k-points, bands at 1 k-point): 12 s on 16 vCPUs (AMD EPYC).", "HSE06 single point, 2 runs (cell with vacuum): 1.7 min (18 atoms, 15 k-points) and 8.3 min (36 atoms, 6 k-points) on 16 vCPUs (AMD EPYC).", "Together these used 8.9 vCPU-hours.", "These runs were for 4 cuts of its faces together."]}}